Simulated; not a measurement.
{"formula": "MnGe", "space_group": "P6_3/mmc", "property": "Bader charges", "method": {"name": "r²SCAN, with Bader's analysis of the density", "program": "our DFT code", "known_error": "In our tests on over 100 crystals, our DFT code's and VASP's mean charges of an element differed by 0.01 e in the median, and by about 0.3 e at most, in perchlorates, where our DFT code's match a calculation with all the electrons."}, "notes": ["A Bader charge is not an oxidation state: in a salt it's usually smaller, and in an alloy it also counts how the atoms share the space.", "Our own script averages the atoms' charges, and gives any maximum of the density on a bond between two like atoms of a non-metal or metalloid to those atoms.", "Electrons between the atoms, as in an electride, count as an atom's unless the density has a maximum there.", "The remaining notes are on the crystal's structure and ground state.", "r²SCAN can give a metal moments that are too large, or that the real one lacks, and can choose the wrong order.", "r²SCAN's large moments on Mn made several metals' volumes over 5% too large in our tests."], "structure": {"cell": {"a": 3.59, "c": 5.834}, "sites": [["Mn", "2a", 0, 0, 0], ["Ge", "2c", "1/3", "2/3", 0.25]], "relaxed_in": "r²SCAN", "starting_structure": "a calculated one from the Open Quantum Materials Database"}, "values": {"mean_charges_e": {"Mn": 0.6, "Ge": -0.6}, "mean_basin_volumes_Å3": {"Mn": 12.3, "Ge": 20.3}}, "ground_state": {"method": "r²SCAN", "program": "our DFT code", "energy_above_hull_meV_per_atom": 30, "magnetic_order": "ferromagnetic"}, "notes_on_the_results": {"notes": ["The remaining notes are on the crystal's structure and ground state.", "The crystal's relaxation began in space group Pnma with 8 atoms in the primitive cell, and ended within 0.03 Å of the higher symmetry of space group P6_3/mmc."]}, "run_times": {"this_property": ["Our DFT code, r²SCAN single point with Bader charges (8 atoms, 686 k-points, spin-polarised): 38 s on 16 vCPUs (Intel Xeon)."]}}